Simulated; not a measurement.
{"formula": "TaNbZn", "space_group": "Cmmm", "property": "electric field gradients and quadrupole couplings", "method": {"name": "r²SCAN", "program": "dft", "known_error": "In our tests on 74 crystals, 83 quadrupole couplings of various elements lay typically 10% from the measured ones, and within 25% four times in five, though small ones can be far off."}, "notes": ["The gradients are for atoms at rest. Vzz is the tensor's principal value of largest size. A coupling is the size of eQVzz/h, for the isotope's tabulated quadrupole moment Q (Stone, IAEA, INDC(NDS)-0833, 2021). A site's number counts its element's sites in the structure's order.", "Spin–orbit coupling is left out, which can move the gradients at and beside Ta. In our tests it moved some heavy elements' by next to nothing, and Bi's in Bi₂Se₃ by over half."], "caution": "Some of these results are doubtful; see the notes after them.", "values": {"sites": {"Ta1": {"Vzz_1e21_V_per_m2": -12.4, "asymmetry": 0.26, "isotope": "181Ta", "quadrupole_coupling_size_MHz": 949, "highest_NQR_line_MHz": 202}, "Ta2": {"Vzz_1e21_V_per_m2": -3.63, "asymmetry": 0.76, "isotope": "181Ta", "quadrupole_coupling_size_MHz": 278, "highest_NQR_line_MHz": 55.9}, "Nb": {"Vzz_1e21_V_per_m2": -3.37, "asymmetry": 0.27, "Vzz_axis": "along b", "isotope": "93Nb", "quadrupole_coupling_size_MHz": 26.0, "highest_NQR_line_MHz": 4.32}, "Zn": {"Vzz_1e21_V_per_m2": -1.66, "asymmetry": 0.72, "isotope": "67Zn", "quadrupole_coupling_size_MHz": 4.89, "highest_NQR_line_MHz": 1.36}}}, "structure": {"cell": {"a": 4.295, "b": 12.831, "c": 3.621}, "sites": [["Ta", "2a", 0, 0, 0], ["Ta", "2c", 0.5, 0, 0.5], ["Nb", "4i", 0, 0.3297, 0], ["Zn", "4j", 0, 0.1616, 0.5]], "relaxed_in": "r²SCAN", "starting_structure": "a calculated one from the Alexandria database"}, "ground_state": {"method": "r²SCAN", "program": "dft", "energy_above_hull_meV_per_atom": 92, "magnetic_order": "none"}, "notes_on_the_results": {"notes": ["By Löwdin's projections, Nb's d orbitals hold 4.64 electrons, and dxy + dx²−y² − (dxz + dyz)/2 − dz² is −0.12, with z along the axis of Vzz. These counts move charge from anions to cations, so they compare only between sites with like neighbours, and to about 0.03 electron. A positive imbalance makes Vzz more positive, but uneven p orbitals, which aren't counted, often outweigh it.", "At Ta1, Ta2 and Zn, a coarser mesh of k-points may change the gradient by up to a quarter, or by 0.04 × 10²¹ V/m² where it is small."]}, "run_times": {"this_property": ["r²SCAN single point with electric field gradients (6 atoms, 4,200 k-points): 12 s on 16 vCPUs (AMD EPYC).", "r²SCAN single point with electric field gradients (6 atoms, 1,800 k-points): 51 s on 4 vCPUs (Intel Xeon).", "r²SCAN single point (6 atoms, 864 k-points): 16 s on 4 vCPUs (Intel Xeon).", "Together these used 7.7 vCPU-minutes."]}}